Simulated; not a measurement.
{"formula": "PbS", "space_group": "Fm-3m", "property": "refractive index and optical absorption", "method": {"name": "r²SCAN with spin–orbit coupling, by independent particles, with the shift that would give HSE06's gap without the coupling, and without excitons, local fields or phonons", "program": "dft"}, "notes": ["Optical spectrum by independent particles, in the DFT code with r²SCAN and spin–orbit coupling, on the structure that r²SCAN+rVV10 relaxed, without excitons, local fields or phonons. Each transition is smeared by 0.1 eV, which limits how well an onset is placed.", "The remaining notes are on the crystal's structure and ground state.", "The ground state's two gaps alone don't show whether spin–orbit coupling has inverted the bands.", "Without spin–orbit coupling, the gap in r²SCAN+rVV10 of a compound of Pb, Bi or Po can be far wider than the real one, as it is in PbTe and Bi₂Te₃.", "With spin–orbit coupling a gap in r²SCAN+rVV10 is usually too narrow, unless the bands are inverted, so it needn't be nearer the real one than the gap without."], "caution": "Some of these results are doubtful; see the notes after them.", "structure": {"cell": {"a": 5.941}, "sites": [["Pb", "4a", 0, 0, 0], ["S", "4b", 0.5, 0.5, 0.5]], "relaxed_in": "r²SCAN+rVV10", "starting_structure": "a calculated one from the Materials Project"}, "values": {"refractive_index_at_589_nm": null, "onset_of_direct_absorption_at_1_per_μm_eV": null}, "measured": ["The measured band gap is 0.289 eV, at 4.2 K, by infrared absorption spectroscopy, on a natural sample, taken here to be of the form with space group Fm-3m (Lian, thesis, 2005).", "The measured electronic permittivity is 17.2 (quoted by Zhang et al., Physical Review B, 2009).", "A measured gap includes the effects of vibrations and of spin–orbit coupling, which usually narrow it, and an optical one is lower again by the exciton's binding. Where the gap is indirect, a value that isn't said to be direct or indirect may be the lowest direct gap."], "ground_state": {"method": "r²SCAN+rVV10", "program": "dft", "energy_above_hull_meV_per_atom": 0, "magnetic_order": "none"}, "notes_on_the_results": {"notes": ["Since the unshifted direct gap with the coupling is so narrow, none of the figures in these notes is given as a value.", "Every transition is moved up by 0.17 eV, which without the coupling would make the least direct gap 0.80 eV, as in HSE06. The coupling narrows r²SCAN's least direct gap by 0.50 eV, to 0.13 eV, which the shift makes 0.31 eV. It narrows r²SCAN's band gap by 0.50 eV, and the same change turns the 0.80 eV in HSE06 into 0.31 eV.", "Averaged over polarisations, absorption reaches 1 per μm (10⁴ cm⁻¹) at 0.31 eV, which is at the band gap of 0.31 eV, and 10 per μm at 1.33 eV. At 589 nm (2.10 eV) it is 30 per μm.", "Up to 7 eV, the mean ε₂ has a peak of 29 at 3.3 eV.", "With the ions held, the mean permittivity is 20.32 in the static limit, for a long-wave index of 4.51. At 589 nm the refractive index is 4.33. That photon's energy lies above the direct gap, so the index there is the real part of a complex one, and can change fast with the wavelength. The index rises by 0.1042 from 656 to 486 nm, for an Abbe number of 32.0, which doesn't count, since the crystal absorbs at or near those wavelengths.", "Sunlight (AM1.5G) offers 68.9 mA/cm² above the band gap of 0.31 eV, of which a film 500 nm thick on a mirror, with no reflection at its front, absorbs 67.7. With only the radiative loss of a perfect absorber with that gap, the film's efficiency would be 5.3%.", "Without the coupling, by the same functional and shift, absorption would reach 1 per μm at 1.00 eV, which is 0.20 eV above its band gap of 0.80 eV; at 589 nm the absorption would be 12 per μm and the index 4.48; the film's efficiency would be 23.0%.", "The shift exceeds the unshifted direct gap with the coupling, so the strength of the absorption near the edge is uncertain. With the coupling the unshifted direct gap is under 0.15 eV. In this sum one k-point at so narrow a gap stands for its whole cell of the mesh, or is missed, so the absorption near the edge and the permittivity can be out several times over.", "The remaining notes are on the crystal's structure and ground state.", "The crystal's relaxation began in space group Pnma with 8 atoms in the primitive cell, and ended within 0.03 Å of the higher symmetry of space group Fm-3m."], "on_the_method": {"known_error": "Our tests don't cover a spectrum that fails its checks."}}, "run_times": {"this_property": ["r²SCAN single point, 2 runs (2 atoms): 5 s (6×6×6 k-mesh) and 8 s (9×9×9 k-mesh) on 4 vCPUs (AMD EPYC).", "r²SCAN single point with band energies, 2 runs (2 atoms, 432 k-points): 6 s (bands at 12 k-points) and 8 s (bands at 97 k-points) on 4 vCPUs (AMD EPYC).", "HSE06 single point with band energies (2 atoms, 7×7×7 k-mesh, bands at 1 k-point): 11 s on 16 vCPUs (AMD EPYC).", "r²SCAN+SOC single point with band energies (2 atoms, 7×7×7 k-mesh, with a search for the band edges over many further k-points): 9 s on 4 vCPUs (AMD EPYC).", "r²SCAN+SOC ground state and band symmetries (2 atoms, 6×6×6 k-mesh): 5 s on 16 vCPUs (AMD EPYC).", "r²SCAN+SOC single point with independent-particle optics (2 atoms, 8×8×8 k-mesh, 40×40×40 k-mesh for the optics, 22 empty bands): 2.2 min on 16 vCPUs (AMD EPYC).", "r²SCAN single point with independent-particle optics, 2 runs (2 atoms, 11 empty bands): 7 s (9×9×9 k-mesh) and 47 s (8×8×8 k-mesh, 40×40×40 k-mesh for the optics) on 4 vCPUs (AMD EPYC).", "Together these used 45 vCPU-minutes."]}}